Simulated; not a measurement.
{"formula": "CoSe2", "space_group": "Pa-3", "property": "relaxed structure and ground state", "method": {"name": "RPBE", "program": "dft", "in_general": "The crystal is relaxed with density functional theory in a plane-wave PAW code, using RPBE, a GGA functional, with spin. DFT starts from a learned potential's guess (PET-MAD or PET-OMat) where that lies near the starting structure, and from the starting structure too where the guess goes far. A few collinear magnetic orders are tried wherever a moment survives, and the relaxation keeps the starting symmetry unless such an order lowers it. All this is at 0 K, for perfectly ordered crystals, without zero-point energy, spin–orbit coupling, a Hubbard U or long-range dispersion forces.", "caveats": ["The ground state's runs didn't search the filling of the open d or f shell, so a state of lower energy, perhaps with a gap, may have been missed."]}, "structure": {"cell": {"a": 5.914}, "sites": [["Co", "4a", 0, 0, 0], ["Se", "8c", 0.3765, 0.3765, 0.3765]], "relaxed_in": "RPBE", "starting_structure": "a measured one from the Crystallography Open Database", "before_relaxation": {"space_group": "Pa-3", "cell": {"a": 5.859}, "sites": [["Co", "4a", 0, 0, 0], ["Se", "8c", 0.3795, 0.3795, 0.3795]]}}, "values": {"volume_Å3_per_atom": 17.24, "density_g_per_cm3": 6.96, "formation_energy_eV_per_atom": -0.151, "band_gap_eV": 0.0, "magnetic_order": "ferromagnetic", "net_spin_moment_μB_per_formula_unit": 0.96, "largest_atomic_spin_moment_μB": 0.92}, "measured": ["Measured at an unlisted temperature: a = 5.859 Å (Acta Chemica Scandinavica, 1969; COD 9012536). The relaxed volume is 2.8% larger. In the measured cell, the relaxed fractional coordinates put every atom within 0.03 Å of its measured place."], "notes_on_the_results": {"notes": ["Relaxed CoSe₂: space group Pa-3, 12 atoms in the primitive cell, 17.24 Å³ per atom, 6.96 g/cm³", "Neighbours: Co has 6 Se at 2.45 Å [CoSe₆ octahedron, angles 85 to 95°]. Se has 3 Co at 2.45 Å and 1 Se at 2.53 Å.", "Formation energy: −0.151 eV per atom, from ferromagnetic hcp Co (space group P6_3/mmc) and trigonal Se (space group P3_121).", "Magnetism: ferromagnetic, with a net moment of 0.96 μB per formula unit (μ₀M = 0.217 T). The moments within atomic spheres, whose radii are about 0.4 of each atom's shortest bond and so grow with it, are Co 0.92 μB.", "This is the lowest state found from 13 collinear starts. On the structure relaxed from parallel spins, rougher runs with fewer k-points give the states these energies in meV per Co, by the share of Co–Co pairs that are opposed: parallel, 0; 1/3 at 4.18 Å and 1/3 at 5.91 Å (0.7 μB on Co), +26; 1/4 at 4.18 Å and half at 5.91 Å (0.7 μB on Co), +27; half at 4.18 Å and 2/3 at 5.91 Å (0.6 μB on Co), +37. With each relaxed and with the full k-points, the best other state, which has no moments, lies 41 meV per Co higher. An order that turns over less often, as with two layers up and two down, or unevenly, as with one spin in four, lies closer to parallel spins, at +24 meV per Co with the full k-points, but isn't counted as the best other state. The list leaves out further states, from +41 up.", "Band gap (RPBE): none, so it is a metal. The density of states at the Fermi level, averaged over about 0.1 eV, is 0.34 per eV per atom. Its spin polarisation is 69%, in favour of the majority spin."]}, "run_times": {"this_calculation": ["RPBE single point, 10 runs: from 6 s (12 atoms, 54 k-points, spin-polarised) to 49 s (24 atoms, 64 k-points, spin-polarised, light settings) on 4 vCPUs, summing to 3.4 min.", "RPBE single point, 7 runs (spin-polarised): from 9 s (24 atoms, 4×4×4 k-mesh, light settings) to 92 s (24 atoms, 128 k-points, light settings) on 16 vCPUs, summing to 5.3 min.", "RPBE relaxation, 2 runs (spin-polarised, 5 steps): 9 s (12 atoms, 250 k-points) and 50 s (24 atoms, 100 k-points) on 16 vCPUs (AMD EPYC).", "RPBE relaxation (12 atoms, 250 k-points, 5 steps): 10 s on 4 vCPUs (AMD EPYC).", "RPBE single point, 2 runs (12 atoms, 250 k-points, spin-polarised, light settings): 22 s to 1.8 min each on 16 vCPUs (AMD EPYC).", "RPBE single point with band energies (12 atoms, 432 k-points, bands at 69 k-points, spin-polarised): 9 s on 16 vCPUs (AMD EPYC).", "Together these used 2.5 vCPU-hours."]}}